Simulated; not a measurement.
{"formula": "C8H7Br3N2O3", "space_group": "P-1", "property": "Bader charges", "method": {"name": "r²SCAN+rVV10, with Bader's analysis of the density", "program": "our DFT code", "known_error": "In our tests on over 100 crystals, our DFT code's and VASP's mean charges of an element differed by 0.01 e in the median, and by about 0.3 e at most, in perchlorates, where our DFT code's match a calculation with all the electrons."}, "notes": ["Sites are numbered by element in the order of the structure's list, and are given only where an element's atoms differ by 0.05 e or more.", "A Bader charge is not an oxidation state: in a salt it's usually smaller, and in an alloy it also counts how the atoms share the space.", "Our own script averages the atoms' charges, and gives any maximum of the density on a bond between two like atoms of a non-metal or metalloid to those atoms.", "The remaining notes are on the crystal's structure and ground state.", "In a crystal of molecules, the gap in r²SCAN+rVV10 was typically 35 to 45% narrower than by G₀W₀ in our tests."], "caution": "The crystal's structure or ground state is in some doubt; see the notes after the results.", "structure": {"cell": {"a": 6.643, "b": 7.725, "c": 11.691, "alpha": 89.77, "beta": 88.91, "gamma": 99.95}, "sites": [["C", "2i", 0.1335, 0.493, 0.1823], ["C", "2i", -0.0446, 0.16, 0.6302], ["C", "2i", -0.115, 0.6444, 0.9118], ["C", "2i", 0.0652, 0.7796, 0.4819], ["C", "2i", 0.1197, 0.324, 0.485], ["C", "2i", 0.1986, 0.4173, 0.38], ["C", "2i", 0.1522, 0.2297, 0.6624], ["C", "2i", 0.1025, 0.7386, 0.9245], ["H", "2i", -0.1699, 0.5826, 0.9938], ["H", "2i", 0.2123, 0.2579, 0.1054], ["H", "2i", -0.0396, 0.4083, 0.8377], ["H", "2i", 0.0774, 0.6465, 0.6985], ["H", "2i", 0.2914, 0.559, 0.1889], ["H", "2i", 0.0083, 0.8651, 0.0507], ["H", "2i", 0.3958, 0.3974, 0.5772], ["O", "2i", 0.1327, 0.8638, 0.0054], ["O", "2i", 0.3791, 0.4921, 0.3729], ["O", "2i", 0.246, 0.7089, 0.8676], ["N", "2i", -0.0693, 0.5844, 0.7073], ["N", "2i", 0.249, 0.327, 0.5754], ["Br", "2i", 0.2422, 0.9842, 0.2817], ["Br", "2i", 0.3034, 0.8314, 0.5659], ["Br", "2i", 0.2809, 0.1955, 0.7986]], "relaxed_in": "r²SCAN+rVV10", "starting_structure": "a measured one from the Crystallography Open Database"}, "values": {"mean_charges_e": {"C": 0.55, "H": 0.27, "O": -1.22, "N": -1.31, "Br": -0.01}, "charges_of_unlike_sites_e": {"C1": 0.4, "C2": -0.01, "C3": -0.03, "C4": -0.05, "C5": 0.45, "C6": 1.55, "C7": 0.48, "C8": 1.64, "H1": 0.06, "H2": 0.06, "H3": 0.03, "H4": 0.46, "H5": 0.09, "H6": 0.6, "H7": 0.57, "O1": -1.18, "O2": -1.26, "O3": -1.23}, "mean_basin_volumes_Å3": {"C": 7.8, "H": 4.5, "O": 18.0, "N": 13.1, "Br": 34.0}}, "ground_state": {"method": "r²SCAN+rVV10", "program": "our DFT code", "energy_above_hull_meV_per_atom": 272, "magnetic_order": "none"}, "notes_on_the_results": {"notes": ["The basins leave out 6% of the cell, where the density is under 0.001 electrons per bohr³.", "The remaining notes are on the crystal's structure and ground state.", "The crystal's relaxation moved far from the starting structure.", "Started from a learned potential's guess instead, DFT relaxes the crystal into another form, with space group P-1 and 12.29 Å³ per atom, which is 13 meV per atom lower, and which the energy above the hull doesn't count."]}, "run_times": {"this_property": ["Our DFT code, r²SCAN+rVV10 single point with Bader charges (46 atoms, 72 k-points): 38 s on 16 vCPUs (AMD EPYC)."]}}